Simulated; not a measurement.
{"formula": "K2Ti6O13", "space_group": "C2/m", "property": "each d shell's own U and V, and the gap and moments with them", "method": {"name": "linear response for U and V in r²SCAN, starting from the crystal as relaxed in r²SCAN", "program": "dft", "settings": {"element": "Ti"}, "run_in": "r²SCAN+U+V", "as_run": ["The DFT code calculated U and V by linear response in r²SCAN, without spin and with no atom moved, and repeated that until they were self-consistent."], "by_quantity": ["band gap: r²SCAN with its own U and V"], "in_general": "U, the repulsion within a d shell, and V, that with the ligands' p shells, come from their occupations' response to shifted levels, self-consistently in r²SCAN, on the ground state's structure and magnetic order. A U belongs to its functional and orbitals, here the 2+ ions'. Gaps missed measured ones by 0.4 eV on average in chlorides, bromides and chalcogenides, and 1 in oxides. MnF₂'s is over 3 eV too narrow. The DFT code calculates the states, their responses and each U and V. Our own scripts take means, gaps and orbitals' shares from its outputs, and the middle of any V that it gives only as a range.", "caveats": ["U and V are calculated, but the orbitals on which they act were chosen here partly for giving gaps nearer to some measured ones, perhaps including this crystal's."]}, "notes": ["The DFT code calculated U and V by linear response in r²SCAN, without spin and with no atom moved, and repeated that until they were self-consistent."], "structure": {"cell": {"a": 15.625, "b": 3.787, "c": 9.138, "beta": 99.81}, "sites": [["K", "4i", 0.4545, 0, 0.2448], ["Ti", "4i", 0.1146, 0, 0.0965], ["Ti", "4i", 0.1709, 0, 0.4376], ["Ti", "4i", 0.2319, 0, 0.7761], ["O", "2a", 0, 0, 0], ["O", "4i", 0.0779, 0, 0.2908], ["O", "4i", 0.1346, 0, 0.6159], ["O", "4i", 0.1669, 0, 0.9157], ["O", "4i", 0.2392, 0, 0.2406], ["O", "4i", 0.2965, 0, 0.5716], ["O", "4i", 0.3581, 0, 0.887]], "relaxed_in": "r²SCAN", "starting_structure": "a measured one from the Crystallography Open Database"}, "values": {"mean_U_by_linear_response_in_r²SCAN_in_eV": 6.08, "mean_V_to_the_ligands_by_linear_response_in_r²SCAN_in_eV": 1.33, "band_gap_by_r²SCAN+U+V_in_eV": 4.71, "band_gap_by_r²SCAN+U_with_its_own_U_and_no_V_in_eV": 4.16, "largest_moment_of_an_atom_by_r²SCAN+U+V_in_μB": 0}, "notes_on_the_results": {"notes": ["U: Ti1 6.31, Ti2 5.89 and Ti3 6.02 eV. V: Ti–O 1.55 eV at 1.76 Å and 0.89 eV at 2.27 Å, with 0.88 to 1.72 eV at lengths between.", "Raising the d levels of one Ti atom drives electrons out of its shell at 0.303 per eV with the potential held, and at 0.117 once the other electrons have responded, on average over the Ti atoms. U is roughly the difference of those two rates' reciprocals.", "Occupations of the natural d orbitals, out of 1: Ti1, 1.87 electrons, 0.26 × 2, 0.14 × 3 of each spin; Ti2, 1.94 electrons, 0.28, 0.26, 0.14 × 3 of each spin; Ti3, 1.93 electrons, 0.27, 0.25, 0.17 × 2, 0.11 of each spin.", "Band gap: U and V give 4.71 eV, the same U alone gives 4.16 eV, and plain r²SCAN gives 3.29 eV.", "Within 0.3 eV of the k-mesh's band edges, the valence band is 95% O p and 4% Ti d, and the conduction band 94% Ti d and 4% O p. Here d is counted on the 2+ ions' orbitals."]}, "run_times": {"this_calculation": ["r²SCAN+U+V self-consistent Hubbard parameters by DFPT with ground states and bands (21 atoms, 12 k-points, 3-point q-mesh): 12 min on 16 vCPUs (AMD EPYC)."]}}